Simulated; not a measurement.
{"formula": "ThRhGa", "space_group": "P-62m", "property": "dilute substitutional solute", "of": {"solute": "As"}, "method": {"name": "r²SCAN supercell, relaxed in a fixed cell and corrected for its strain", "program": "dft", "known_error": "In pure non-magnetic metals, plain r²SCAN missed 22 measured heats of solution by 0.13 eV on average and up to 0.5, 32 changes of volume by 0.6 Å³ and up to 3.8, with transition metals' the worst, and 18 bindings with a vacancy by 0.07 eV and up to 0.2, and all three heats at saturation were 0.3 to 0.7 eV too high; no compound was checked."}, "notes": ["One atom of As took the place of one of Ga or Rh or Th in a supercell of 54 atoms that repeats every 10.9 Å, and the atoms were relaxed in the fixed cell. Each of four unlike sites was calculated.", "An element's sites are numbered in the order in which the structure lists them.", "The values leave out spin–orbit coupling."], "structure": {"cell": {"a": 7.183, "c": 4.092}, "sites": [["Th", "3f", 0.4154, 0, 0], ["Rh", "1a", 0, 0, 0], ["Rh", "2d", "1/3", "2/3", 0.5], ["Ga", "3g", 0.7664, 0, 0.5]], "relaxed_in": "r²SCAN", "starting_structure": "a calculated one from the Materials Project"}, "values": {"replaces": "Ga", "heat_of_solution_from_its_element_eV": -1.45, "chemical_potential_of_the_replaced_atom_for_that_heat_from_its_element_eV": -0.87, "heat_of_solution_at_saturation_eV": 0.69, "change_of_volume_Å3_per_solute_atom": -0.2}, "ground_state": {"method": "r²SCAN", "program": "dft", "energy_above_hull_meV_per_atom": 0, "magnetic_order": "none"}, "notes_on_the_results": {"notes": ["Its heat of solution on Ga is −1.45 eV, counted from black As (space group Cmce, not its usual form), so dissolving it gives off heat. That is for the growth of the host that favours the solute most, with a chemical potential, counted from the element at 0 K, of −0.87 eV for Ga, in equilibrium with solid ThRh from the Materials Project. The heat would be −1.39 eV on Rh2, −0.53 eV on Rh1 and 0.95 eV on Th, in the growth that favours each. So those differences needn't be site preferences. The As prefers the site of Ga to that of Rh2 by 0.06 eV where the host is grown poorest in Ga or Rh, and the site of Ga to that of Rh2 by 0.28 eV where it is poorest in Th. At saturation the heat on Ga is 0.69 eV, with chemical potentials, counted from the elements at 0 K, of −2.14 eV for As and −0.87 eV for Ga, in equilibrium with solid ThRh from the Materials Project, solid Th₂Rh₄Ga₃ from OQMD and solid ThAs from the Materials Project. That heat depends on how stable solid Th₂Rh₄Ga₃ really is, for which only a predicted structure was used. The higher the heat at saturation, the less dissolves.", "With the As on Ga, relaxing moves the nearest atoms: 4 Rh by 0.03 Å inwards on average; 2 Ga by 0.08 Å outwards. The As ends 0.10 Å off the site, and as nearest neighbours has 4 Rh at 2.64 to 2.75 Å and 2 Ga at 3.07 Å. By the cell's stress and the host's bulk modulus, each atom of As would hardly change the crystal's volume, by −0.2 Å³. This state has no moments, and no run started with one on the solute.", "On Rh2 the As would change the volume by +8.8 Å³, and has 3 Ga at 2.94 Å and 6 Th at 3.07 Å. On Rh1 it would change the volume by +8.5 Å³, and has 6 Ga at 2.76 to 2.79 Å and 3 Th at 3.08 Å. On Th it would change the volume by −11.1 Å³, and has 5 Rh at 2.55 to 2.75 Å, 6 Ga at 3.03 to 3.78 Å and 2 Th at 3.53 Å.", "No site between the atoms was calculated. Each cell was relaxed again after the As had been pushed 0.3 Å off its place, so that no symmetry could hold it. That gained no more than 0.02 eV. A lower form may still have been missed. Zero-point motion and the entropy of vibrations are left out."]}, "run_times": {"this_property": ["Choice of a supercell: 2 s on 16 vCPUs (AMD EPYC).", "r²SCAN single point, 11 runs: from 33 s (9 atoms, 1,050 k-points) to 5.0 min (54 atoms, 175 k-points) on 16 vCPUs, summing to 27 min.", "r²SCAN relaxation in a fixed cell, 12 runs (54 atoms, 3×3×3 k-mesh): from 45 s (5 steps) to 5.1 min (11 steps) on 16 vCPUs, summing to 30 min.", "Together these used 15 vCPU-hours.", "Its runs, timed or not, include those on the perfect crystal, but not any shared ones behind its elements' energies and its competing phases."]}}